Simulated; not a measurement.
{"formula": "Ba5Ti2As6", "space_group": "Pbam", "property": "electric field gradients and quadrupole couplings", "method": {"name": "r²SCAN+rVV10", "program": "dft", "known_error": "In our tests on 74 crystals, 83 quadrupole couplings of various elements lay typically 10% from the measured ones, and within 25% four times in five, though small ones can be far off."}, "notes": ["The gradients are for atoms at rest. Vzz is the tensor's principal value of largest size. A coupling is the size of eQVzz/h, for the isotope's tabulated quadrupole moment Q (Stone, IAEA, INDC(NDS)-0833, 2021). A site's number counts its element's sites in the structure's order."], "caution": "The crystal's structure or ground state is in some doubt; see the notes after the results.", "values": {"sites": {"Ba1": {"Vzz_1e21_V_per_m2": 7.62, "asymmetry": 0.78, "isotope": "137Ba", "quadrupole_coupling_size_MHz": 43.5, "highest_NQR_line_MHz": 23.9}, "Ba2": {"Vzz_1e21_V_per_m2": 12.7, "asymmetry": 0.77, "isotope": "137Ba", "quadrupole_coupling_size_MHz": 72.6, "highest_NQR_line_MHz": 39.7}, "Ba3": {"Vzz_1e21_V_per_m2": 2.1, "asymmetry": 0.39, "isotope": "137Ba", "quadrupole_coupling_size_MHz": 12.0, "highest_NQR_line_MHz": 6.13}, "Ti": {"Vzz_1e21_V_per_m2": -2.04, "asymmetry": 0.75, "isotope": "49Ti", "quadrupole_coupling_size_MHz": 12.2, "highest_NQR_line_MHz": 2.46}, "As1": {"Vzz_1e21_V_per_m2": 3.59, "asymmetry": 0.17, "Vzz_axis": "at 58° to its shortest bond (to Ti)", "isotope": "75As", "quadrupole_coupling_size_MHz": 27.0, "highest_NQR_line_MHz": 13.6}, "As2": {"Vzz_1e21_V_per_m2": -3.66, "asymmetry": 0.65, "Vzz_axis": "towards a neighbouring Ti", "isotope": "75As", "quadrupole_coupling_size_MHz": 27.5, "highest_NQR_line_MHz": 14.7}, "As3": {"Vzz_1e21_V_per_m2": -1.92, "asymmetry": 0.45, "Vzz_axis": "at 25° to its shortest bond (to Ti)", "isotope": "75As", "quadrupole_coupling_size_MHz": 14.4, "highest_NQR_line_MHz": 7.44}}}, "structure": {"cell": {"a": 12.663, "b": 14.976, "c": 4.363}, "sites": [["Ba", "2a", 0, 0, 0], ["Ba", "4g", 0.0764, 0.2462, 0], ["Ba", "4g", 0.1629, 0.4995, 0], ["Ti", "4h", 0.1761, 0.7103, 0.5], ["As", "4g", 0.1746, 0.8026, 0], ["As", "4h", 0.0195, 0.6193, 0.5], ["As", "4h", 0.1731, 0.1006, 0.5]], "relaxed_in": "r²SCAN+rVV10", "starting_structure": "a calculated one from the Alexandria database"}, "ground_state": {"method": "r²SCAN+rVV10", "program": "dft", "energy_above_hull_meV_per_atom": 78, "magnetic_order": "none"}, "notes_on_the_results": {"notes": ["By Löwdin's projections, As1's p orbital along the axis of Vzz holds 1.34 electrons, and the two across it 1.36 each on average; As2's p orbital along the axis of Vzz holds 1.31 electrons, and the two across it 1.30 each on average; As3's p orbital along the axis of Vzz holds 1.36 electrons, and the two across it 1.34 each on average. These counts move charge from anions to cations, so they compare only between sites with like neighbours, and to about 0.03 electron. In our tests an imbalance of under 0.2 electron followed the gradient poorly.", "The remaining notes are on the crystal's structure and ground state.", "At its size, the gap in r²SCAN+rVV10 is typically 20 to 40% too narrow, by our tests, and can be under half the real one."]}, "run_times": {"this_property": ["r²SCAN+rVV10 single point with electric field gradients (26 atoms, 60 k-points): 26 s on 16 vCPUs (Intel Xeon).", "r²SCAN+rVV10 single point (26 atoms, 60 k-points): 48 s on 16 vCPUs (Intel Xeon).", "Together these used 20 vCPU-minutes."]}}